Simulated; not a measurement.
{"formula": "ScTiCr4", "space_group": "I-4m2", "property": "magnetocrystalline anisotropy and orbital moments", "method": {"name": "r²SCAN with spin–orbit coupling, in the projected form, by second variation, summed by tetrahedra, without the spins' canting", "program": "dft", "known_error": "On 20 ferromagnetic metals in our tests, given their measured structures and orders, it had the measured easy direction for 16 and the anisotropy constant within a factor of two for 10, but another order can reverse its sign. r²SCAN has no unique form for spins that can tilt. On 60 random magnets with small cells, in the DFT code but with smearing, older PAW data and coarser k-meshes, the spin–orbit part in its multicollinear form, which we trust less, differed from the projected form's by a median of 21%, and had the other sign for 6."}, "notes": ["The remaining notes are on the crystal's structure and ground state.", "r²SCAN puts the magnetic metals Cr, Fe and Co too low in energy beside many of their compounds, so one that has been made can seem unstable, most of all where that element is among its competing phases.", "r²SCAN can give a metal moments that are too large, or that the real one lacks, and can choose the wrong order."], "structure": {"cell": {"a": 5.288, "c": 6.672}, "sites": [["Sc", "2a", 0, 0, 0], ["Ti", "2c", 0, 0.5, 0.25], ["Cr", "8i", 0.2554, 0, 0.3826]], "relaxed_in": "r²SCAN", "starting_structure": "a calculated one from the Alexandria database"}, "values": {"anisotropy_constant_MJ_per_m3": -0.35, "anisotropy_energy_meV_per_magnetic_atom": -0.052, "easy_plane_at_right_angles_to": "c", "direction_is_clear_of_the_k_point_error": true, "orbital_moments_μB": {"spins along c": {"Cr": -0.016}, "spins along a": {"Cr": -0.015}}}, "ground_state": {"method": "r²SCAN", "program": "dft", "energy_above_hull_meV_per_atom": 207, "magnetic_order": "antiferromagnetic"}, "notes_on_the_results": {"notes": ["In the calculated order, spins are opposed in all of the Cr–Cr pairs at 2.47 Å and in all at 2.54 Å. The real crystal's pattern can be another.", "Spin–orbit coupling is added to the collinear state by second variation. In r²SCAN the spin moments within atomic spheres are Cr ±2.39 μB.", "The spins lie in the plane at right angles to c. Along c they cost 0.052 meV per magnetic atom more, so K = −0.354 MJ/m³, to within about 0.015 from the k-points and how they are summed.", "In meV per magnetic atom, the energy along a less that along c is made of −0.0144 from spin–orbit coupling in second variation with smearing, +0.0018 from removing the smearing and −0.0389 from the dipolar fields between the atoms (without a sample's shape). Half the change in each element's spin–orbit energy is Sc −0.0016, Ti +0.0006, Cr −0.0131. That splits what two elements cause together equally between them, and would add up to the first part if second order were exact.", "Orbital moments are means over a site's atoms, projected on orthogonalised (Löwdin) atomic orbitals, in second variation, and positive where parallel to the atom's spin.", "The dipolar part is summed over the spin density of the run without spin–orbit coupling. It leaves out each atom's field on itself, taking an atom to be all the points that lie nearest to it. With touching spheres as the atoms, it would be −0.0405 meV per magnetic atom, in place of −0.0389.", "In its projected form, r²SCAN sees the spin density only along the direction that is being tested, so a tilt of the spins away from that direction has no exchange field. Symmetry lets the spins cant when they lie along some of these directions. The projected form leaves out the energy of that canting, which can exceed the whole anisotropy, and reverse its sign.", "The finest k-mesh has 3,456 points. The directions' energies are summed on it by tetrahedra, which have no smearing but converge more slowly with the k-mesh. The density, the spin and orbital moments and the elements' shares have a Gaussian smearing of 0.1 eV. The PAW data and the cutoff, of 528 eV, are the defaults of the DFT code.", "The anisotropy is for 0 K, and includes the dipolar energy. We haven't tested the orbital moments against measurements. The anisotropy belongs to the distorted crystal, and can be quite different in space group F-43m, with which the relaxation began.", "The remaining notes are on the crystal's structure and ground state.", "The crystal's relaxation began in space group F-43m with 6 atoms in the primitive cell, and didn't keep that symmetry."]}, "run_times": {"this_property": ["r²SCAN single point (6 atoms, 432 k-points, spin-polarised): 50 s on 4 vCPUs (Intel Xeon).", "NumPy and SciPy, dipolar sum over the spin density: 5 s on 4 vCPUs (Intel Xeon).", "r²SCAN single point with force-theorem magnetic anisotropy, continued from the converged state (6 atoms, 432 k-points, 3,456-point k-mesh for the non-self-consistent bands, spin-polarised): 6.8 min on 4 vCPUs (Intel Xeon).", "Together these used 31 vCPU-minutes."]}}